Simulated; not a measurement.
{"formula": "SnIrSe4", "space_group": "C2/m", "property": "relaxed structure and formation energy", "method": {"name": "r²SCAN+rVV10", "program": "dft", "known_error": "On layered crystals in our tests, it missed measured formation enthalpies by 0.08 eV per atom and volumes by 1.9% on average. Its competing phases and elements may have used any of our builds. Put on one zero, their energies agreed within 0.13 meV per atom in nine of ten, but about one magnetic run in fifty ended in another state."}, "notes": ["A learned potential took the relaxation's first steps, and DFT finished it. No distortion of lower symmetry was looked for, except any that an order of spins or orbitals brings, so the crystal may be unstable against one.", "The values with spin–orbit coupling rest on a further run, with no atom moved. All the others leave it out.", "The hull is built from a list of measured and predicted phases of these elements, in the same method. Most of those were relaxed by a learned potential and then loosely by DFT, which in a few left the potential's cell as it was.", "In our tests the cohesive energies of 22 transition metals missed by 0.4 eV per atom on average, and a compound carries its elements' errors in proportion.", "The states at the Fermi level are averaged over about 0.1 eV.", "A label such as Se1 counts that element's sites, in the structure's order.", "Our list of phases has no other structure of this formula, so none was compared."], "structure": {"cell": {"a": 11.545, "b": 3.707, "c": 6.658, "beta": 102.52}, "sites": [["Sn", "2a", 0, 0, 0], ["Ir", "2d", 0, 0.5, 0.5], ["Se", "4i", 0.1198, 0, 0.3964], ["Se", "4i", 0.369, 0, 0.1523]], "relaxed_in": "r²SCAN+rVV10", "before_relaxation": {"source": "a calculated one from the Alexandria database", "space_group": "C2/m", "cell": {"a": 11.81, "b": 3.762, "c": 6.76, "beta": 101.81}, "sites": [["Sn", "2a", 0, 0, 0], ["Ir", "2d", 0, 0.5, 0.5], ["Se", "4i", 0.1168, 0, 0.3942], ["Se", "4i", 0.3715, 0, 0.1577]]}}, "values": {"formation_energy_eV_per_atom": -0.384, "energy_above_hull_meV_per_atom": 45, "cohesive_energy_eV_per_atom": 4.03, "band_gap_eV": 0.0, "states_at_fermi_level_per_eV_per_atom": 0.63, "unenhanced_sommerfeld_coefficient_mJ_per_K2_per_mol_of_atoms": 1.5, "density_g_per_cm3": 7.48, "volume_Å3_per_atom": 23.19, "magnetic_order": "none", "formation_energy_with_spin_orbit_eV_per_atom": -0.387, "band_gap_with_spin_orbit_eV": 0.0, "states_at_fermi_level_with_spin_orbit_per_eV_per_atom": 0.59, "dimensions_of_bonding": 2, "is_polar": false, "nearest_neighbours_Å": {"Ir–Se": 2.48, "Sn–Se": 2.7}, "neighbours": {"Sn": "6 Se (2 at 2.70 and 4 at 2.72 Å) [SnSe₆ octahedron, angles 81 to 99°]", "Ir": "6 Se (2 at 2.48 and 4 at 2.50 Å) [IrSe₆ octahedron, angles 84 to 96°]", "Se1": "2 Ir at 2.50 Å and 1 Sn at 2.70 Å", "Se2": "1 Ir at 2.48 Å and 2 Sn at 2.72 Å"}, "shortest_distances_of_other_pairs_Å": {"Sn–Sn": 3.71, "Ir–Ir": 3.71, "Sn–Ir": 3.81}, "lowest_mixture_of_other_formulas": [{"formula": "SnIr2Se5", "space_group": "P2/m", "share_of_atoms": 0.381, "formation_energy_eV_per_atom": -0.46, "structure_is_from": "the Materials Project"}, {"formula": "SnSe2", "space_group": "P-3m1", "share_of_atoms": 0.357, "formation_energy_eV_per_atom": -0.443, "structure_is_from": "the Materials Project"}, {"formula": "Ir3Se8", "space_group": "R-3", "share_of_atoms": 0.262, "formation_energy_eV_per_atom": -0.366, "structure_is_from": "the Materials Project"}], "energy_above_that_mixture_meV_per_atom": 45}, "notes_on_the_results": {"notes": ["Through its 6 Se, Sn shares edges with 2 Sn and 4 Ir. Through its 6 Se, Ir shares edges with 4 Sn and 2 Ir.", "The strongest bonds, judged by their lengths, form layers, and the shortest contact between those is Se–Se at 3.55 Å.", "The formation energy is relative to grey Sn, fcc Ir and trigonal Se.", "No lower state came from starting with parallel or opposed spins."]}, "run_times": {"relaxation_and_ground_state": ["The learned potential PET-MAD, first guess at the structure, which DFT may not use (6 atoms): 9 s on 4 vCPUs (AMD EPYC).", "r²SCAN+rVV10 single point, 5 runs (6 atoms): from 9 s (240 k-points, light settings) to 11 s (288 k-points, light settings) on 4 vCPUs (AMD EPYC), summing to 52 s.", "r²SCAN+rVV10 single point, 7 runs (spin-polarised, light settings): from 7 s (6 atoms, 240 k-points) to 13 s (12 atoms, 144 k-points) on 16 vCPUs (AMD EPYC), summing to 66 s.", "r²SCAN+rVV10 relaxation, 2 runs (6 atoms): 13 s (288 k-points, 8 steps) and 22 s (756 k-points, 6 steps) on 16 vCPUs (AMD EPYC).", "r²SCAN+rVV10 single point with band energies (6 atoms, 384 k-points, bands at 432 k-points): 9 s on 16 vCPUs (AMD EPYC).", "r²SCAN+rVV10 single point with density of states (6 atoms, 128 k-points, 1,024-point k-mesh for the density of states): 9 s on 16 vCPUs (AMD EPYC).", "r²SCAN+rVV10+SOC single point with density of states (6 atoms, 128 k-points, 1,024-point k-mesh for the density of states): 22 s on 16 vCPUs (AMD EPYC).", "Together these used 42 vCPU-minutes."]}}